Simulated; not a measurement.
{"formula": "ZnRh2O4", "space_group": "Fd-3m", "property": "Seebeck coefficient against doping and temperature", "of": {"carriers": "electrons"}, "method": {"name": "Boltzmann equation at a constant relaxation time, on HSE06's bands with spin–orbit coupling, as our own script fitted them to its levels and r²SCAN's", "program": "The DFT code and BoltzTraP2 26.3.1"}, "notes": ["BoltzTraP2 interpolated the bands from 62 k-points that symmetry leaves distinct, and misses further points near the edges by about 2 meV.", "Each mass is that of one parabolic band with as many electrons and the same conductivity or Seebeck coefficient.", "While one sign of carrier conducts, the coefficient depends on how the relaxation time changes with energy, and not on its length. The second set of values has scattering in proportion to the density of states, which in doped crystals missed measurements by more, nearly always falling short, and sometimes had the wrong sign.", "The highest power factor is sought among the dopings of 10¹⁷ to 10²¹ per cm³ that give the coefficient the carriers' own sign, and leave the Fermi level within 0.5 eV of the gap.", "Doping only moves the Fermi level in the static crystal's bands, which is crude at 10²¹ per cm³. Phonon drag and polarons are left out, and whether the crystal can be so doped or so heated isn't calculated.", "The remaining notes are on the crystal's structure and ground state.", "The gap of an oxide of Zn, Cd, In or tetravalent Sn in r²SCAN is often half the real one."], "caution": "Some of these results are doubtful; see the notes after them.", "values": {"net_doping_per_cm3": [1e+18, 1e+19, 1e+20, 1e+21], "seebeck_coefficient_microvolt_per_K": {"300 K": [-577, -380, -191, -59], "600 K": [-669, -471, -276, -109], "900 K": [-722, -524, -328, -147]}, "seebeck_coefficient_with_scattering_by_density_of_states_microvolt_per_K": {"300 K": [-528, -331, -148, -32], "600 K": [-616, -418, -225, -65], "900 K": [-666, -468, -272, -96]}, "conductivity_over_relaxation_time_1e18_per_ohm_m_s": {"300 K": [0.047, 0.47, 4.6, 42], "600 K": [0.044, 0.44, 4.4, 40], "900 K": [0.041, 0.41, 4.1, 38]}, "fermi_level_above_the_conduction_band_bottom_eV": {"300 K": [-0.11, -0.05, 0.02, 0.18], "600 K": [-0.27, -0.15, -0.03, 0.16], "900 K": [-0.46, -0.28, -0.1, 0.13]}, "conductivity_mass_in_electron_masses": {"300 K": [0.6, 0.6, 0.61, 0.67], "600 K": [0.64, 0.64, 0.64, 0.7], "900 K": [0.68, 0.68, 0.69, 0.74]}, "seebeck_mass_in_electron_masses": {"300 K": [1.9, 1.9, 1.9, 2.0], "600 K": [1.9, 1.9, 1.9, 2.0], "900 K": [2.0, 2.0, 2.0, 2.0]}, "highest_power_factor_over_relaxation_time_1e10_W_per_m_K2_s": {"300 K": 18, "600 K": 50, "900 K": 83}, "doping_at_that_power_factor_per_cm3": {"300 K": 2e+20, "600 K": 6e+20, "900 K": 1e+21}, "seebeck_coefficient_at_that_power_factor_microvolt_per_K": {"300 K": -137, "600 K": -140, "900 K": -150}, "gap_of_these_bands_eV": 2.92}, "structure": {"origin_choice": 2, "cell": {"a": 8.521}, "sites": [["Zn", "8a", 0.125, 0.125, 0.125], ["Rh", "16d", 0.5, 0.5, 0.5], ["O", "32e", 0.2599, 0.2599, 0.2599]], "relaxed_in": "r²SCAN", "starting_structure": "a measured one from the Crystallography Open Database"}, "ground_state": {"method": "r²SCAN", "program": "dft", "energy_above_hull_meV_per_atom": 0, "magnetic_order": "none"}, "notes_on_the_results": {"notes": ["The bands are r²SCAN's, corrected by a fit to HSE06's own levels at 34 k-points. Near the edges the fit misses a point that is left out of it by about 5 meV, on average.", "The bands have a gap of 2.92 eV, against a gap of 1.39 eV in r²SCAN with spin–orbit coupling.", "Within 0.3 eV of their bottom, the conduction bands have minima at X (3 valleys, shared by 2 bands). Valleys with a barrier of under 15 meV between them count as one."], "on_the_method": {"known_error": "In our only tests with gaps over 1 eV in r²SCAN, on three oxides and TiCoSb, whose gaps reach 2.2 eV, it fell short of all 14 measured coefficients, typically by a third."}}, "run_times": {"this_property": ["r²SCAN+SOC single point with band energies, 3 runs (14 atoms, 4×4×4 k-mesh): from 8 s (bands at 16 k-points) to 16 s (bands at 47 k-points) on 16 vCPUs (AMD EPYC), summing to 36 s.", "r²SCAN+SOC single point with band energies, 2 runs (14 atoms, 4×4×4 k-mesh): 14 s (bands at 4 k-points) and 16 s (bands at 8 k-points) on 4 vCPUs (AMD EPYC).", "Gaussian-process model of a hybrid's correction to the bands, 3 runs: 1 s each on 4 vCPUs (Intel Xeon), summing to 3 s.", "HSE06+SOC single point with band energies, 2 runs (14 atoms, 3×3×3 k-mesh, light settings): 96 s (bands at 12 k-points) and 2.1 min (bands at 18 k-points) on 16 vCPUs (AMD EPYC).", "BoltzTraP2, band interpolation and Boltzmann transport (14 atoms, 14 bands, 62 irreducible k-points): 8 s on 4 vCPUs (Intel Xeon).", "BoltzTraP2, band interpolation and search for valleys (14 atoms, 14 bands, 62 irreducible k-points): 2 s on 4 vCPUs (Intel Xeon).", "Together these used 72 vCPU-minutes."]}}